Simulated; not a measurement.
{"material": "amorphous SiO₂/largely crystalline HfO₂ with an oxide layer of 75% In and 25% Sr", "family": "dipole layers between amorphous silica and largely crystalline hafnia", "design": {"dopant": "In", "codopant": "Sr", "share": 25}, "added_cations_1e14_per_cm2": {"In": 5.44, "Sr": 1.81}, "method": "Learned potentials made this structure. NEP89 quenched the two films, and PET-MAD relaxed them, and then, with every mass set to 25 u, melted the middle of the stack at 5000 K, held it at 3200 K for 4.5 ps, cooled it to 1400 K in 9 ps and then to 100 K, and relaxed it. r²SCAN at 500 eV (PAW, Γ point, dipole correction) then relaxed it for up to 12 steps, towards 0.12 eV/Å. Atoms tagged 0 stayed where the potentials put them, and those tagged 2 moved as one body. The undoped stacks' and crystalline oxides' values were calculated beforehand in the DFT code, with the same PAW files. A threshold shift is the vacuum step of a blank, which is the same stack with a layer of HfO₂, less this stack's.", "check_against_measurements": "This method missed its check: for six elements, differences between mean shifts were 0.32 V off, where 0.25 was allowed and predicting no change gives 0.44. That supports a large change's direction, and not its size. The other quantities are unchecked. No measured shift was compared for In. Measured with Sr alone, in other stacks: the most negative of five caps of unknown dose (Kirsch et al., Applied Physics Letters, 2008), whose shifts were 0.25 to 0.6 V in size (Sivasubramani et al., VLSI Symposium 2007).", "limits": "There is no silicon channel, gate metal or fixed charge, and the layer was put at the interface by hand. The potentials have no explicit long-range electrostatics. PET-MAD's energies favour large dipoles more than r²SCAN's do, so it probably exaggerates differences between layers. The slab's free faces can set its gap. The melt's height is fixed by an assumed volume for each oxide, which the added thickness mostly repeats.", "note": "This is one small glass. Its step scatters from glass to glass by 0.6 to 1.2 V, depending on the layer, so only the mean of many is a prediction. A state's shares are as the DFT code divides it among the atoms, and another division would give other shares.", "zero_of_the_shifts": "The blank only adds HfO₂ to HfO₂, which should shift nothing, yet its vacuum step lies 0.26 ± 0.05 V from that of the stack with no layer, for an unknown cause. So the zero of these shifts is unsure by about that much, and those from the blank were mostly more negative than the measured ones.", "threshold_shift_of_all_cells_V": {"mean": -0.549, "standard_error": 0.076, "cells": 127, "mean_from_the_stack_with_no_layer": -0.278}, "r2SCAN": {"vacuum_step_hafnia_less_silica_eV": 1.123, "slab_gap_eV": 1.037, "highest_filled_state_shares": {"O": 0.95, "Si": 0.0, "Hf": 0.0, "In": 0.03, "Sr": 0.02}, "lowest_empty_state_shares": {"O": 0.51, "Si": 0.48, "Hf": 0.0, "In": 0.0, "Sr": 0.01}, "threshold_shift_V": -2.091, "largest_force_left_eV_per_angstrom": 0.114, "dopants": {"In": {"effective_coordination_number": 4.76, "oxygen_bond_angstrom": 2.127, "share_of_its_oxygens_on_Si": 0.38, "share_of_its_oxygens_on_Hf": 0.67}, "Sr": {"effective_coordination_number": 4.25, "oxygen_bond_angstrom": 2.494, "share_of_its_oxygens_on_Si": 0.7, "share_of_its_oxygens_on_Hf": 0.3}}, "Si_O_Si_bridges": 41, "oxygens_on_one_Si": 12, "O_O_bonds": 0}, "structure_from_the_learned_potentials": {"cell_angstrom": [10.5, 10.5, 29.0], "elements": "O O O Si O O Si O O Si Si Si O O Si Si O Si O Si O Si Si Si O O Si O Si O O O Si Si O O Si O O Si O O Si O O O O O O O O O O Si O Si Si O O Si O O O O O O O O Si O O O O Hf Hf O O O O O O O O Hf Hf O O Hf O O O Hf O O O O Hf Hf O O O O Hf O Hf O O O Hf O Hf Hf O O O O O Hf Hf Hf O O O Hf Hf O O Hf O Hf O O O Hf O Hf O O O O Hf O Hf O O O In Sr O O O In O O O In In In In O O Sr O", "tags": "0110111100111100010000100000110111010111101111010000110011100111100010102121122122212112121111111122221112222122121112211221221112222211211222111111111111111111111", "positions_angstrom": [[9.99, 1.163, 5.36], [6.586, 1.665, 10.76], [0.939, 1.472, 16.115], [6.334, 0.602, 7.15], [10.452, 8.389, 9.308], [9.116, 4.06, 14.636], [9.01, 3.407, 13.169], [0.819, 9.199, 11.652], [8.33, 4.993, 7.853], [7.31, 4.896, 9.117], [10.414, 1.666, 9.266], [3.945, 8.126, 9.619], [7.892, 9.74, 10.866], [0.576, 2.708, 10.323], [10.016, 8.405, 7.741], [2.273, 7.023, 6.97], [2.165, 5.665, 6.072], [5.946, 9.189, 14.68], [5.89, 4.426, 8.436], [10.462, 2.546, 6.149], [2.137, 4.033, 8.142], [7.879, 7.685, 5.927], [3.796, 4.514, 11.803], [8.198, 4.75, 6.236], [9.816, 9.944, 7.24], [5.176, 10.099, 6.598], [4.969, 8.501, 6.82], [7.59, 0.715, 6.132], [6.383, 2.593, 12.102], [6.538, 8.742, 16.164], [8.616, 7.689, 7.365], [5.034, 3.516, 11.894], [0.881, 3.944, 11.293], [1.009, 9.366, 10.075], [2.608, 6.528, 8.495], [7.484, 5.656, 10.417], [9.007, 10.452, 5.915], [2.314, 3.83, 12.118], [3.665, 4.93, 10.207], [7.568, 0.518, 10.035], [1.375, 10.341, 14.011], [3.49, 7.952, 6.376], [4.25, 7.511, 12.639], [7.24, 9.701, 13.866], [8.871, 1.461, 9.616], [6.268, 1.797, 13.483], [8.546, 9.016, 5.163], [10.262, 4.188, 12.398], [6.987, 0.029, 8.515], [0.841, 7.789, 7.02], [8.214, 6.169, 5.393], [1.482, 3.083, 5.789], [4.635, 7.713, 10.968], [0.707, 10.456, 15.536], [6.249, 7.796, 6.082], [5.566, 3.624, 7.038], [2.356, 5.118, 9.308], [7.665, 7.29, 18.082], [0.842, 0.344, 9.484], [2.477, 4.132, 6.557], [10.492, 2.224, 7.732], [7.663, 3.611, 12.28], [2.596, 8.954, 9.642], [3.057, 8.565, 12.797], [3.965, 5.907, 12.626], [5.664, 2.043, 7.35], [4.088, 3.887, 6.409], [4.992, 8.235, 8.409], [1.504, 8.964, 13.143], [6.736, 4.058, 5.989], [1.072, 5.224, 10.275], [9.41, 3.754, 5.806], [3.483, 0.309, 21.823], [8.95, 0.29, 19.719], [2.071, 5.566, 22.308], [4.029, 5.228, 18.022], [2.611, 9.039, 20.095], [8.692, 2.067, 23.787], [8.693, 9.063, 23.789], [2.19, 5.461, 20.137], [0.956, 0.316, 22.022], [6.207, 3.818, 22.023], [0.634, 9.067, 23.834], [4.479, 4.824, 16.112], [9.987, 0.316, 23.415], [1.435, 9.251, 16.404], [10.053, 5.562, 19.618], [2.072, 9.066, 22.308], [2.27, 0.397, 18.306], [8.692, 5.568, 23.79], [10.286, 0.186, 18.195], [8.842, 3.808, 19.679], [4.825, 2.27, 19.731], [7.266, 3.767, 18.368], [7.645, 5.619, 20.205], [2.108, 7.238, 18.197], [3.527, 7.036, 19.703], [6.303, 1.874, 18.311], [8.735, 7.31, 21.83], [3.442, 9.064, 23.781], [8.735, 0.312, 21.832], [0.633, 2.067, 23.836], [1.087, 9.1, 18.525], [5.11, 7.752, 18.791], [0.973, 5.402, 18.174], [6.208, 0.318, 22.022], [3.482, 3.813, 21.825], [0.954, 3.816, 22.02], [4.735, 7.316, 23.409], [10.075, 2.122, 19.819], [7.323, 9.067, 22.315], [2.07, 2.067, 22.307], [7.567, 9.044, 20.097], [5.881, 2.066, 23.836], [4.824, 5.457, 20.254], [6.401, 5.234, 16.373], [7.564, 1.982, 20.15], [4.734, 0.315, 23.408], [9.987, 3.816, 23.414], [0.896, 1.948, 18.267], [2.292, 2.113, 20.171], [0.957, 7.315, 22.022], [6.208, 7.318, 22.024], [3.582, 3.894, 19.648], [4.735, 3.816, 23.409], [5.882, 5.566, 23.837], [0.988, 5.54, 16.209], [6.488, 9.055, 18.192], [8.472, 7.026, 14.459], [7.322, 2.067, 22.314], [3.44, 2.064, 23.778], [3.442, 5.567, 23.779], [0.635, 5.565, 23.834], [9.987, 7.315, 23.414], [9.619, 10.036, 15.483], [8.973, 7.329, 19.665], [3.484, 7.312, 21.823], [5.133, 0.044, 18.525], [10.192, 8.993, 20.054], [8.732, 3.814, 21.832], [7.322, 5.567, 22.316], [5.882, 9.068, 23.836], [3.606, 0.534, 19.741], [5.476, 7.96, 13.577], [3.725, 6.472, 15.388], [9.887, 3.74, 17.757], [6.191, 5.746, 18.605], [1.246, 3.567, 14.807], [10.12, 7.678, 17.826], [7.209, 1.979, 16.106], [4.778, 10.257, 14.968], [8.069, 3.943, 16.358], [7.648, 0.277, 18.151], [0.898, 7.732, 13.936], [4.911, 2.726, 17.087], [1.932, 7.306, 15.714], [4.992, 1.793, 15.18], [8.167, 0.848, 14.614], [8.838, 7.95, 16.119], [3.758, 3.456, 14.795], [9.412, 1.856, 13.325], [8.046, 7.853, 12.338], [2.025, 3.667, 18.153]]}, "structure_after_r2SCAN": {"cell_angstrom": [10.5, 10.5, 29.0], "elements": "O O O Si O O Si O O Si Si Si O O Si Si O Si O Si O Si Si Si O O Si O Si O O O Si Si O O Si O O Si O O Si O O O O O O O O O O Si O Si Si O O Si O O O O O O O O Si O O O O Hf Hf O O O O O O O O Hf Hf O O Hf O O O Hf O O O O Hf Hf O O O O Hf O Hf O O O Hf O Hf Hf O O O O O Hf Hf Hf O O O Hf Hf O O Hf O Hf O O O Hf O Hf O O O O Hf O Hf O O O In Sr O O O In O O O In In In In O O Sr O", "tags": "0110111100111100010000100000110111010111101111010000110011100111100010102121122122212112121111111122221112222122121112211221221112222211211222111111111111111111111", "positions_angstrom": [[9.99, 1.163, 5.36], [6.509, 1.416, 10.683], [0.639, 0.979, 16.009], [6.334, 0.602, 7.15], [10.442, 8.331, 9.287], [8.935, 3.579, 14.532], [8.892, 3.108, 13.008], [0.811, 9.096, 11.579], [8.33, 4.993, 7.853], [7.31, 4.896, 9.117], [10.391, 1.618, 9.243], [3.85, 7.989, 9.531], [8.056, 9.6, 10.749], [0.587, 2.681, 10.224], [10.016, 8.405, 7.741], [2.273, 7.023, 6.97], [2.165, 5.665, 6.072], [5.836, 8.852, 14.476], [5.89, 4.426, 8.436], [10.462, 2.546, 6.149], [2.137, 4.033, 8.142], [7.879, 7.685, 5.927], [3.725, 4.257, 11.745], [8.198, 4.75, 6.236], [9.816, 9.944, 7.24], [5.176, 10.099, 6.598], [4.969, 8.501, 6.82], [7.59, 0.715, 6.132], [6.292, 2.356, 11.993], [6.372, 8.321, 15.941], [8.616, 7.689, 7.365], [4.928, 3.226, 11.747], [0.81, 3.869, 11.261], [1.003, 9.321, 10.031], [2.608, 6.528, 8.495], [7.532, 5.624, 10.425], [9.007, 10.452, 5.915], [2.226, 3.644, 12.049], [3.627, 4.761, 10.165], [7.618, 0.395, 10.012], [1.286, 9.973, 13.969], [3.49, 7.952, 6.376], [4.164, 7.214, 12.522], [7.106, 9.398, 13.655], [8.85, 1.442, 9.598], [6.19, 1.554, 13.358], [8.546, 9.016, 5.163], [10.139, 3.988, 12.321], [6.987, 0.029, 8.515], [0.841, 7.789, 7.02], [8.214, 6.169, 5.393], [1.482, 3.083, 5.789], [4.485, 7.438, 10.848], [0.461, 9.972, 15.411], [6.249, 7.796, 6.082], [5.566, 3.624, 7.038], [2.323, 5.085, 9.328], [7.334, 6.742, 17.86], [0.814, 0.295, 9.436], [2.477, 4.132, 6.557], [10.492, 2.224, 7.732], [7.562, 3.382, 12.109], [2.577, 8.935, 9.566], [2.976, 8.261, 12.704], [3.92, 5.621, 12.565], [5.664, 2.043, 7.35], [4.088, 3.887, 6.409], [4.992, 8.235, 8.409], [1.43, 8.654, 13.037], [6.736, 4.058, 5.989], [1.04, 5.203, 10.294], [9.41, 3.754, 5.806], [3.116, -0.272, 21.595], [8.613, -0.261, 19.505], [1.704, 4.985, 22.08], [3.691, 4.704, 17.802], [2.275, 8.466, 19.878], [8.324, 1.486, 23.56], [8.326, 8.482, 23.561], [1.847, 4.892, 19.888], [0.588, -0.265, 21.795], [5.84, 3.236, 21.795], [0.266, 8.486, 23.607], [4.204, 4.405, 15.895], [9.62, -0.266, 23.187], [1.116, 8.709, 16.237], [9.719, 5.022, 19.438], [1.704, 8.485, 22.08], [1.958, -0.177, 18.101], [8.325, 4.986, 23.562], [9.972, -0.367, 18.008], [8.507, 3.273, 19.482], [4.48, 1.708, 19.5], [6.931, 3.236, 18.181], [7.294, 5.069, 19.986], [1.779, 6.69, 17.986], [3.197, 6.477, 19.476], [5.989, 1.334, 18.115], [8.368, 6.729, 21.602], [3.074, 8.483, 23.553], [8.368, -0.27, 21.604], [0.266, 1.486, 23.608], [0.758, 8.532, 18.344], [4.773, 7.211, 18.565], [0.642, 4.851, 17.977], [5.84, -0.263, 21.794], [3.115, 3.232, 21.597], [0.587, 3.235, 21.792], [4.368, 6.735, 23.182], [9.717, 1.578, 19.617], [6.956, 8.486, 22.088], [1.702, 1.486, 22.079], [7.211, 8.481, 19.863], [5.514, 1.485, 23.608], [4.48, 4.883, 20.042], [6.125, 4.759, 16.148], [7.21, 1.416, 19.924], [4.367, -0.266, 23.18], [9.62, 3.234, 23.186], [0.602, 1.39, 18.134], [1.944, 1.542, 19.936], [0.589, 6.734, 21.794], [5.841, 6.736, 21.796], [3.248, 3.334, 19.426], [4.368, 3.235, 23.181], [5.514, 4.984, 23.609], [0.736, 5.003, 15.992], [6.166, 8.518, 17.99], [8.334, 6.54, 14.246], [6.954, 1.486, 22.086], [3.073, 1.483, 23.55], [3.075, 4.986, 23.552], [0.268, 4.984, 23.606], [9.62, 6.734, 23.186], [9.396, 9.582, 15.21], [8.633, 6.771, 19.466], [3.117, 6.731, 21.595], [4.813, -0.505, 18.311], [9.847, 8.426, 19.856], [8.365, 3.233, 21.604], [6.955, 4.986, 22.088], [5.514, 8.487, 23.608], [3.284, -0.038, 19.526], [5.408, 7.619, 13.417], [3.464, 6.07, 15.215], [9.564, 3.255, 17.572], [5.856, 5.2, 18.405], [1.044, 3.0, 14.713], [9.8, 7.105, 17.63], [7.011, 1.518, 15.934], [4.641, 9.894, 14.722], [7.797, 3.489, 16.2], [7.332, -0.268, 17.93], [0.738, 7.364, 13.643], [4.643, 2.248, 16.879], [1.603, 6.783, 15.492], [4.848, 1.413, 14.98], [8.067, 0.528, 14.406], [8.528, 7.422, 15.946], [3.558, 3.036, 14.544], [9.289, 1.544, 13.033], [8.155, 7.62, 12.249], [1.705, 3.109, 17.908]]}, "run_times": ["melt and quench of 2 cells with the learned potential PET-MAD, 64 runs (163 atoms): 2,027 to 4,912 s each on 4 vCPUs (AMD EPYC, Intel Xeon).", "r²SCAN relaxation, 127 runs (163 atoms): 136 to 1,043 s each on 16 vCPUs (AMD EPYC, Intel Xeon).", "HSE06 single point, 4 runs (163 atoms): 420 to 833 s each on 16 vCPUs (AMD EPYC, Intel Xeon)."]}